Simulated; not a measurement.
{"formula": "SrZn2Sn2", "space_group": "I4/mmm", "property": "electric field gradients and quadrupole couplings", "method": {"name": "r²SCAN", "program": "dft", "known_error": "In our tests on 74 crystals, 83 quadrupole couplings of various elements lay typically 10% from the measured ones, and within 25% four times in five, though small ones can be far off."}, "notes": ["The gradients are for atoms at rest. Vzz is the tensor's principal value of largest size. A coupling is the size of eQVzz/h, for the isotope's tabulated quadrupole moment Q (Stone, IAEA, INDC(NDS)-0833, 2021).", "Spin–orbit coupling is left out, which can move the gradients at and beside Sn. In our tests it moved some heavy elements' by next to nothing, and Bi's in Bi₂Se₃ by over half."], "caution": "Some of these results are doubtful; see the notes after them.", "values": {"sites": {"Sr": {"Vzz_1e21_V_per_m2": 1.48, "asymmetry": 0.0, "isotope": "87Sr", "quadrupole_coupling_size_MHz": 10.9, "highest_NQR_line_MHz": 1.82}, "Zn": {"Vzz_1e21_V_per_m2": -4.8, "asymmetry": 0.0, "Vzz_axis": "along c (towards a neighbouring Zn)", "isotope": "67Zn", "quadrupole_coupling_size_MHz": 14.2, "highest_NQR_line_MHz": 4.25}, "Sn": {"Vzz_1e21_V_per_m2": -18.0, "asymmetry": 0.0}}}, "structure": {"cell": {"a": 4.6, "c": 11.45}, "sites": [["Sr", "2a", 0, 0, 0], ["Zn", "4e", 0, 0, 0.3944], ["Sn", "4d", 0, 0.5, 0.25]], "relaxed_in": "r²SCAN", "starting_structure": "a calculated one from the Alexandria database"}, "ground_state": {"method": "r²SCAN", "program": "dft", "energy_above_hull_meV_per_atom": 25, "magnetic_order": "none"}, "notes_on_the_results": {"notes": ["At Sr and Sn, a coarser mesh of k-points may change the gradient by up to a quarter, or by 0.04 × 10²¹ V/m² where it is small.", "The remaining notes are on the crystal's structure and ground state.", "The crystal lies 25 meV per atom above another structure of this formula, one from the Materials Project in space group P2_1/m."]}, "run_times": {"this_property": ["r²SCAN single point with electric field gradients (5 atoms, 3,888 k-points): 13 s on 16 vCPUs (Intel Xeon).", "r²SCAN single point with electric field gradients (5 atoms, 1,600 k-points): 23 s on 4 vCPUs (Intel Xeon).", "Together these used 5.0 vCPU-minutes."]}}